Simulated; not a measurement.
{"material": "amorphous SiO₂/largely crystalline HfO₂ with an oxide layer of 75% Sn and 25% Sc", "family": "dipole layers between amorphous silica and largely crystalline hafnia", "design": {"dopant": "Sc", "codopant": "Sn", "share": 75}, "added_cations_1e14_per_cm2": {"Sc": 1.81, "Sn": 5.44}, "method": "Learned potentials made this structure. NEP89 quenched the two films, and PET-MAD relaxed them, and then, with every mass set to 25 u, melted the middle of the stack at 5000 K, held it at 3200 K for 4.5 ps, cooled it to 1400 K in 9 ps and then to 100 K, and relaxed it. r²SCAN at 500 eV (PAW, Γ point, dipole correction) then relaxed it for up to 12 steps, towards 0.12 eV/Å. Atoms tagged 0 stayed where the potentials put them, and those tagged 2 moved as one body. The undoped stacks' and crystalline oxides' values were calculated beforehand in the DFT code, with the same PAW files. A threshold shift is the vacuum step of a blank, which is the same stack with a layer of HfO₂, less this stack's.", "check_against_measurements": "This method missed its check: for six elements, differences between mean shifts were 0.32 V off, where 0.25 was allowed and predicting no change gives 0.44. That supports a large change's direction, and not its size. The other quantities are unchecked. Measured with Sc alone, in other stacks: −0.05 V for a whole film of its oxide, with fixed charge taken out (Adachi et al., ECS Transactions 11(4), 157, 2007). No measured shift was compared for Sn.", "limits": "There is no silicon channel, gate metal or fixed charge, and the layer was put at the interface by hand. The potentials have no explicit long-range electrostatics. PET-MAD's energies favour large dipoles more than r²SCAN's do, so it probably exaggerates differences between layers. The slab's free faces can set its gap. The melt's height is fixed by an assumed volume for each oxide, which the added thickness mostly repeats.", "note": "This is one small glass. Its step scatters from glass to glass by 0.6 to 1.2 V, depending on the layer, so only the mean of many is a prediction. A state's shares are as the DFT code divides it among the atoms, and another division would give other shares.", "zero_of_the_shifts": "The blank only adds HfO₂ to HfO₂, which should shift nothing, yet its vacuum step lies 0.26 ± 0.05 V from that of the stack with no layer, for an unknown cause. So the zero of these shifts is unsure by about that much, and those from the blank were mostly more negative than the measured ones. This layer's mean shift is negative from the blank and positive from the stack with no layer, so the calculation doesn't show which way it moves a threshold.", "threshold_shift_of_all_cells_V": {"mean": -0.063, "standard_error": 0.071, "cells": 120, "mean_from_the_stack_with_no_layer": 0.221}, "r2SCAN": {"vacuum_step_hafnia_less_silica_eV": -0.503, "slab_gap_eV": 2.804, "highest_filled_state_shares": {"O": 0.95, "Si": 0.0, "Hf": 0.05, "Sn": 0.0, "Sc": 0.0}, "lowest_empty_state_shares": {"O": 0.59, "Si": 0.05, "Hf": 0.03, "Sn": 0.31, "Sc": 0.02}, "threshold_shift_V": -0.245, "largest_force_left_eV_per_angstrom": 0.115, "dopants": {"Sc": {"effective_coordination_number": 4.72, "oxygen_bond_angstrom": 2.058, "share_of_its_oxygens_on_Si": 0.1, "share_of_its_oxygens_on_Hf": 0.8}, "Sn": {"effective_coordination_number": 4.64, "oxygen_bond_angstrom": 2.009, "share_of_its_oxygens_on_Si": 0.56, "share_of_its_oxygens_on_Hf": 0.36}}, "Si_O_Si_bridges": 39, "oxygens_on_one_Si": 18, "O_O_bonds": 0}, "structure_from_the_learned_potentials": {"cell_angstrom": [10.5, 10.5, 29.0], "elements": "O Si Si O Si Si O O O O O O O O Si Si O Si O O Si O Si O O O O O O O O O Si Si Si Si O Si O O O O O O O O O Si Si Si O O Si O Si Si Si O O Si O Si O O O O O O O O Si O O O O Hf O Hf Hf O O Hf O O Hf O O O O O O O O O Hf O O O O Hf Hf O Hf Hf Hf O O Hf O Hf O O Hf Hf Hf O Hf O Hf Hf O Hf O O O O O O O O O O O O Hf O O Hf O O Hf Hf O O O O O O O O O O O Sn Sn Sn O O O O Sn O Sn Sc O Sn Sc", "tags": "00111101010010011110101010000111100000111001111110000100010111100000100121211221211121122222111212121221122221222221121211111112212111122221121211111111111111111111111", "positions_angstrom": [[3.792, 8.636, 7.554], [7.759, 6.128, 5.821], [9.811, 1.112, 9.377], [2.904, 8.584, 11.771], [0.28, 8.585, 8.88], [0.4, 10.366, 13.556], [2.529, 9.743, 5.625], [4.154, 5.282, 9.795], [0.84, 8.974, 7.428], [9.738, 7.327, 8.949], [9.82, 1.981, 7.957], [0.315, 0.647, 5.937], [1.717, 0.467, 12.873], [5.934, 2.507, 5.531], [5.158, 8.145, 8.296], [5.556, 0.413, 11.778], [8.177, 3.459, 11.558], [3.182, 1.203, 8.921], [6.753, 1.175, 12.662], [5.305, 6.587, 7.913], [3.013, 8.853, 10.205], [7.894, 6.068, 7.432], [4.832, 5.473, 11.275], [7.062, 10.428, 5.485], [6.414, 3.031, 9.57], [6.581, 5.103, 5.373], [7.075, 1.338, 7.683], [5.059, 8.904, 5.248], [7.426, 7.683, 5.412], [4.554, 8.369, 9.788], [0.715, 8.968, 14.35], [5.926, 0.455, 10.205], [7.379, 4.09, 10.307], [0.003, 4.905, 5.96], [1.467, 10.311, 6.71], [2.9, 5.617, 5.754], [6.392, 8.9, 7.553], [5.436, 4.038, 5.838], [4.844, 6.885, 12.027], [4.115, 4.457, 12.306], [8.351, 1.231, 10.074], [0.161, 3.307, 5.807], [8.515, 2.015, 5.634], [3.709, 8.05, 14.14], [5.024, 3.78, 16.351], [1.656, 8.179, 9.652], [2.838, 2.48, 9.828], [6.612, 4.178, 16.2], [6.114, 1.536, 8.973], [7.073, 1.446, 6.064], [10.377, 5.223, 7.559], [4.625, 1.343, 8.262], [3.629, 8.592, 5.918], [8.552, 4.885, 9.528], [6.535, 8.962, 5.914], [9.963, 1.967, 6.337], [4.356, 5.309, 8.178], [5.216, 1.02, 15.439], [9.2, 5.596, 5.239], [2.878, 4.092, 13.325], [2.991, 10.482, 10.024], [4.213, 8.24, 12.654], [10.126, 10.005, 9.323], [1.372, 5.433, 5.286], [4.016, 4.548, 5.167], [2.956, 5.472, 7.38], [5.168, 4.098, 7.454], [2.117, 0.875, 7.784], [9.439, 9.064, 18.234], [3.246, 7.139, 5.346], [9.157, 5.873, 8.412], [5.306, 9.44, 12.38], [4.374, 7.436, 23.833], [0.67, 6.266, 19.89], [0.876, 10.25, 23.788], [7.965, 2.5, 18.359], [2.167, 4.592, 17.864], [0.876, 3.63, 22.298], [4.376, 8.882, 22.311], [2.39, 5.286, 14.303], [6.128, 5.045, 21.816], [0.693, 7.762, 18.492], [7.816, 9.049, 20.208], [1.143, 9.243, 16.999], [4.375, 3.63, 22.3], [9.607, 10.348, 12.583], [4.344, 4.383, 20.044], [6.128, 10.295, 21.826], [0.875, 4.996, 23.773], [7.874, 10.25, 23.787], [7.878, 4.997, 23.773], [2.626, 5.044, 21.817], [7.879, 3.739, 20.148], [10.013, 4.61, 15.49], [2.523, 5.326, 19.722], [7.873, 2.192, 23.829], [1.098, 2.803, 16.306], [7.873, 7.437, 23.831], [6.816, 4.215, 17.96], [6.125, 6.292, 23.403], [6.237, 5.099, 19.676], [4.374, 2.19, 23.831], [0.876, 8.884, 22.313], [9.854, 9.836, 16.34], [9.054, 6.472, 15.562], [2.626, 2.516, 22.016], [9.626, 7.769, 22.021], [7.876, 8.883, 22.312], [9.624, 10.296, 21.831], [6.296, 10.404, 19.697], [6.125, 7.769, 22.02], [2.625, 10.296, 21.829], [9.625, 6.291, 23.403], [9.624, 1.049, 23.412], [2.625, 6.292, 23.403], [7.911, 6.295, 19.921], [9.542, 5.122, 19.593], [0.876, 2.192, 23.828], [9.699, 10.331, 19.802], [6.125, 1.045, 23.41], [5.733, 6.686, 18.569], [1.282, 2.636, 18.392], [8.052, 1.061, 19.775], [4.568, 9.292, 20.073], [1.074, 3.798, 20.116], [6.002, 1.548, 18.424], [1.104, 6.813, 16.232], [9.625, 2.517, 22.017], [4.38, 10.248, 23.785], [2.751, 7.162, 18.811], [4.377, 4.996, 23.773], [6.434, 3.864, 14.265], [7.71, 2.915, 16.216], [0.684, 8.922, 20.133], [9.671, 2.538, 15.632], [9.626, 5.044, 21.815], [6.124, 2.517, 22.017], [7.874, 3.631, 22.298], [2.626, 7.77, 22.021], [9.505, 6.514, 17.924], [4.472, 8.212, 18.378], [2.625, 1.047, 23.411], [0.483, 1.138, 19.289], [0.876, 7.436, 23.832], [8.661, 8.402, 15.811], [6.424, 5.15, 11.096], [9.153, 1.102, 17.113], [6.319, 9.21, 18.101], [9.726, 3.57, 18.208], [9.136, 2.681, 13.682], [0.201, 1.731, 10.632], [1.668, 3.511, 12.426], [3.061, 1.806, 18.137], [2.293, 8.333, 15.485], [5.261, 2.271, 13.924], [4.618, 1.962, 17.053], [4.336, 1.447, 12.19], [10.412, 0.737, 14.885], [7.299, 5.631, 15.91], [3.762, 8.78, 16.688], [2.068, 1.821, 11.517], [3.433, 2.917, 14.278], [1.48, 4.82, 15.992], [8.119, 4.485, 13.326], [8.838, 6.214, 13.653], [8.74, 1.545, 12.033], [7.753, 7.769, 18.553]]}, "structure_after_r2SCAN": {"cell_angstrom": [10.5, 10.5, 29.0], "elements": "O Si Si O Si Si O O O O O O O O Si Si O Si O O Si O Si O O O O O O O O O Si Si Si Si O Si O O O O O O O O O Si Si Si O O Si O Si Si Si O O Si O Si O O O O O O O O Si O O O O Hf O Hf Hf O O Hf O O Hf O O O O O O O O O Hf O O O O Hf Hf O Hf Hf Hf O O Hf O Hf O O Hf Hf Hf O Hf O Hf Hf O Hf O O O O O O O O O O O O Hf O O Hf O O Hf Hf O O O O O O O O O O O Sn Sn Sn O O O O Sn O Sn Sc O Sn Sc", "tags": "00111101010010011110101010000111100000111001111110000100010111100000100121211221211121122222111212121221122221222221121211111112212111122221121211111111111111111111111", "positions_angstrom": [[3.792, 8.636, 7.554], [7.759, 6.128, 5.821], [9.859, 1.121, 9.396], [2.981, 8.564, 11.804], [0.303, 8.583, 8.892], [0.593, 10.317, 13.611], [2.529, 9.743, 5.625], [4.182, 5.268, 9.797], [0.84, 8.974, 7.428], [9.748, 7.331, 8.943], [9.82, 1.981, 7.957], [0.315, 0.647, 5.937], [1.88, 0.452, 12.892], [5.934, 2.507, 5.531], [5.158, 8.145, 8.296], [5.678, 0.405, 11.79], [8.247, 3.421, 11.578], [3.185, 1.189, 8.928], [6.901, 1.1, 12.683], [5.305, 6.587, 7.913], [3.039, 8.848, 10.237], [7.894, 6.068, 7.432], [4.893, 5.452, 11.266], [7.062, 10.428, 5.485], [6.464, 3.014, 9.579], [6.581, 5.103, 5.373], [7.075, 1.338, 7.683], [5.059, 8.904, 5.248], [7.426, 7.683, 5.412], [4.572, 8.379, 9.786], [0.971, 8.948, 14.428], [5.968, 0.458, 10.198], [7.44, 4.056, 10.332], [0.003, 4.905, 5.96], [1.467, 10.311, 6.71], [2.9, 5.617, 5.754], [6.392, 8.9, 7.553], [5.436, 4.038, 5.838], [4.918, 6.874, 11.994], [4.204, 4.439, 12.309], [8.427, 1.202, 10.137], [0.161, 3.307, 5.807], [8.515, 2.015, 5.634], [3.904, 8.039, 14.163], [5.287, 3.648, 16.452], [1.675, 8.185, 9.679], [2.88, 2.471, 9.843], [6.864, 4.086, 16.346], [6.114, 1.539, 8.972], [7.073, 1.446, 6.064], [10.377, 5.223, 7.559], [4.625, 1.343, 8.262], [3.629, 8.592, 5.918], [8.587, 4.87, 9.529], [6.535, 8.962, 5.914], [9.963, 1.967, 6.337], [4.356, 5.309, 8.178], [5.386, 0.929, 15.477], [9.2, 5.596, 5.239], [3.027, 4.065, 13.383], [3.001, 10.475, 10.037], [4.324, 8.227, 12.651], [10.184, 10.017, 9.334], [1.372, 5.433, 5.286], [4.016, 4.548, 5.167], [2.956, 5.472, 7.38], [5.168, 4.098, 7.454], [2.117, 0.875, 7.784], [9.778, 8.991, 18.315], [3.246, 7.139, 5.346], [9.157, 5.873, 8.412], [5.408, 9.42, 12.351], [4.732, 7.32, 23.94], [1.012, 6.169, 19.968], [1.235, 10.134, 23.895], [8.291, 2.4, 18.453], [2.5, 4.498, 17.941], [1.234, 3.514, 22.405], [4.735, 8.766, 22.418], [2.555, 5.255, 14.368], [6.486, 4.929, 21.924], [1.037, 7.667, 18.582], [8.166, 8.948, 20.313], [1.454, 9.206, 17.068], [4.733, 3.514, 22.408], [9.788, 10.323, 12.645], [4.688, 4.28, 20.144], [6.486, 10.179, 21.934], [1.233, 4.88, 23.88], [8.232, 10.134, 23.895], [8.236, 4.881, 23.88], [2.984, 4.928, 21.924], [8.215, 3.634, 20.24], [10.289, 4.579, 15.588], [2.868, 5.219, 19.824], [8.231, 2.076, 23.936], [1.36, 2.743, 16.366], [8.231, 7.321, 23.939], [7.093, 4.101, 18.069], [6.483, 6.176, 23.51], [6.571, 5.001, 19.8], [4.732, 2.074, 23.938], [1.234, 8.768, 22.421], [10.145, 9.772, 16.429], [9.256, 6.384, 15.645], [2.984, 2.399, 22.123], [9.984, 7.653, 22.129], [8.234, 8.767, 22.419], [9.982, 10.18, 21.939], [6.636, 10.292, 19.807], [6.483, 7.653, 22.127], [2.983, 10.18, 21.936], [9.983, 6.175, 23.51], [9.982, 0.932, 23.519], [2.983, 6.176, 23.51], [8.256, 6.194, 20.037], [9.881, 5.029, 19.697], [1.234, 2.076, 23.935], [10.038, 10.217, 19.919], [6.483, 0.929, 23.517], [6.071, 6.593, 18.703], [1.566, 2.541, 18.464], [8.386, 0.951, 19.833], [4.916, 9.168, 20.169], [1.431, 3.69, 20.197], [6.308, 1.431, 18.511], [1.471, 6.754, 16.37], [9.983, 2.401, 22.125], [4.738, 10.132, 23.892], [3.107, 7.058, 18.931], [4.735, 4.88, 23.881], [6.618, 3.772, 14.307], [7.979, 2.85, 16.278], [1.026, 8.819, 20.22], [9.93, 2.49, 15.675], [9.984, 4.928, 21.923], [6.482, 2.4, 22.124], [8.232, 3.515, 22.406], [2.984, 7.654, 22.128], [9.823, 6.426, 18.017], [4.813, 8.113, 18.469], [2.984, 0.931, 23.518], [0.772, 1.054, 19.37], [1.234, 7.32, 23.939], [8.969, 8.323, 15.909], [6.477, 5.127, 11.081], [9.459, 1.064, 17.171], [6.66, 9.114, 18.202], [10.038, 3.498, 18.292], [9.318, 2.66, 13.712], [0.276, 1.737, 10.647], [1.787, 3.475, 12.522], [3.325, 1.656, 18.191], [2.573, 8.3, 15.584], [5.416, 2.216, 13.995], [4.911, 1.826, 17.158], [4.486, 1.446, 12.238], [10.621, 0.693, 14.932], [7.505, 5.541, 16.001], [4.086, 8.673, 16.768], [2.142, 1.825, 11.545], [3.614, 2.913, 14.34], [1.753, 4.76, 16.104], [8.256, 4.434, 13.366], [9.009, 6.14, 13.746], [8.871, 1.501, 12.088], [8.092, 7.674, 18.677]]}, "run_times": ["melt and quench of 2 cells with the learned potential PET-MAD, 64 runs (167 atoms): 2,119 to 5,516 s each on 4 vCPUs (AMD EPYC, Intel Xeon).", "r²SCAN relaxation, 127 runs (167 atoms): 116 to 1,240 s each on 16 vCPUs (AMD EPYC, Intel Xeon).", "HSE06 single point, 4 runs (167 atoms): 439 to 842 s each on 16 vCPUs (AMD EPYC, Intel Xeon)."]}